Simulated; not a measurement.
{"material": "GaSe-type AlS on H-MoTe₂, parallel", "series": ["One layer on H-MoTe₂, parallel, on a common lattice: the upper layer changes", "GaSe-type AlS on one layer, parallel, on a common lattice: the lower layer changes"], "method": "Plane-wave PAW DFT in VASP, with static nuclei and a dipole correction, for a free-standing stack. It's relaxed in r²SCAN+rVV10 at 380 eV and 12×12 k-points, and again in each of rev-vdW-DF2, optB86b-vdW and LDA, on that method's own lattice. The layers are strained to one lattice, at which their tensions cancel, so there is no moiré. HSE06-D3(BJ) gives single points on the r²SCAN+rVV10 structures, at 350 eV and 9×9 k-points. Levels are generalised Kohn–Sham ones, on the mesh and the lines of symmetry, or for HSE06 on its mesh and at the main method's edges and valleys. Spin–orbit coupling is left out unless it's named, and starts with spin were tried in r²SCAN+rVV10. Each layer's type of structure is assumed, and it may never have been made in that form. The whole upper layer is shifted along the cell's long diagonal, and at each shift only its mean place in the plane is held. Each stacking keeps its symmetry, which in the hollows is threefold. Barriers and stresses are read from a Fourier series through those energies and slopes. Real bilayers switch by moving their walls, so the barrier gives no coercive field. The FFT grids are set by hand, so that compared runs share them, and VASP warns wherever one is under its accurate size.", "definitions": "In the eclipsed stacking the facing anions lie over each other, and the hollow ones are a third and two thirds of the cell's long diagonal from it. A stacking's letters are its planes' sites from the bottom, with capitals for the anions and a space between layers. Two layers are parallel if the sites run the same way from the first plane of each to its second. The binding energy is against the layers alone on the same lattice, per area of one interface, and a spacing is between the facing planes of atoms. The potential's step is the electrostatic potential in the vacuum above less that below, and so is positive where the dipole points up. An electron's vacuum level is that much higher below than above. The polarisation is the dipole per area, which is ε₀ times the step. The moved electrons are those that cross the middle of a gap as the layers are put together.", "known_errors": ["Against measurements, r²SCAN+rVV10's mean absolute error, as a share of their mean, is 16% for the steps of BN's and four dichalcogenides' parallel stacks of 2 to 6 layers (chiefly Wang et al., arXiv:2108.07659, and Cao et al., arXiv:2407.20303; 14 values, mostly too low; 18% in changes between like cases, with 13 of 16 the right way; mark met); 2.8% for a BN bilayer's steps up to 1.7 GPa (arXiv:2609.30491; 5 values, mostly too high; 13% in changes between like cases, with 10 of 10 the right way; mark met); 6% for the splittings at K between the layers of WSe₂ (2 values; 36% in changes between like cases, with 1 of 1 the right way; mark met); 7% for bilayers' shear modes (10 values, mostly too low; 29% in changes between like cases, with 4 of 4 the right way; mark met); 6% for their breathing modes (7 values, mostly too low; 48% in changes between like cases, with 5 of 5 the right way; mark met); 51% for a shear wall's width in WS₂ (Weston et al., arXiv:1911.12664, who don't define it; 1 value, too high; mark missed); 0.3% for hexagonal layers' lattice constants, against their bulk crystals' (11 values, mostly too high; 2.2% in changes between like cases, with 53 of 53 the right way; mark met); 1.6% for the distances between layers' middles, against their bulk crystals' (13 values, mostly too high; 3.4% in changes between like cases, with 67 of 67 the right way; mark met). The marks are our own, and were set beforehand.", "Barriers and binding energies weren't checked against measurements. In an early sample of these bilayers, the bridge's energy differs from the RPA's by 6% (40 cases, and 30% at worst) in r²SCAN+rVV10, and by 77% (40 cases, mostly above, and 124% at worst) in HSE06-D3(BJ). Neither the RPA nor HSE06-D3(BJ) has its own spacings, on which that energy depends steeply.", "The LDA has no long-range dispersion. Its binding energies in an early sample of bilayers differ from r²SCAN+rVV10's by 34% (144 cases, mostly below, and 50% at worst).", "In an early sample, Quantum ESPRESSO differs from VASP by 7% (47 cases, mostly below, and at worst −9.9 against +1.9 mV) in the step, and 11% (56 cases, mostly below, and 18% at worst) in the bridge's energy. Each such percentage is the sum of the differences' sizes over the sum of the values'. A later case can differ by more than the sample's worst.", "A Janus layer's own step differs between the codes through Quantum ESPRESSO's potentials, which were made for PBE. In one MoSSe layer its step is 11% under VASP's with PseudoDojo's and 5% over with SG15's, while harder potentials move VASP's by under 2%.", "Band edges and gaps weren't checked against measurements. These methods' gaps, HSE06's included, are usually under a free layer's quasiparticle gap."], "layers_from_the_bottom": [{"layer": "H-MoTe₂", "structure": "trigonal prismatic (H)", "r²SCAN+rVV10": {"own_lattice_constant_A": 3.536, "strain_percent": 0.3, "size_of_its_own_step_V": 0.0}}, {"layer": "GaSe-type AlS", "structure": "of GaSe's type", "r²SCAN+rVV10": {"own_lattice_constant_A": 3.557, "strain_percent": -0.28, "size_of_its_own_step_V": 0.0}}], "symmetry": "The two hollow stackings aren't related by symmetry, so they can differ in energy, and their dipoles needn't be opposite.", "lattice_constant_A": {"r²SCAN+rVV10": 3.547, "rev-vdW-DF2": 3.545, "optB86b-vdW": 3.54, "LDA": 3.489}, "binding_energy_in_the_lower_hollow_meV_per_A2": {"r²SCAN+rVV10": 17.23, "LDA": 10.33}, "stackings": {"first hollow": {"sites": "AbA BccB", "spacing_A": {"r²SCAN+rVV10": 3.44, "rev-vdW-DF2": 3.329, "optB86b-vdW": 3.339, "LDA": 3.218}, "potential's_step_mV": {"r²SCAN+rVV10": 78.1, "rev-vdW-DF2": 60.2, "optB86b-vdW": 58.8, "LDA": 55.4, "HSE06-D3(BJ)": 61.5}, "upward_force_left_on_the_upper_layer_eV_per_A_per_cell": {"HSE06-D3(BJ)": -0.114}, "electrons_moved_up_1e12_per_cm2": {"r²SCAN+rVV10": [-1.38]}, "shear_mode_of_rigid_layers_per_cm": {"r²SCAN+rVV10": 17.7, "rev-vdW-DF2": 19.0, "optB86b-vdW": 18.7, "LDA": 20.5}, "breathing_mode_of_rigid_layers_per_cm": {"r²SCAN+rVV10": 31.9, "rev-vdW-DF2": 33.4, "optB86b-vdW": 33.1, "LDA": 33.1}, "gap_eV": {"r²SCAN+rVV10": 0.947, "rev-vdW-DF2": 0.721, "rev-vdW-DF2 with spin–orbit coupling": 0.595, "optB86b-vdW": 0.71, "LDA": 0.689, "HSE06": 1.202}, "valence_and_conduction_edges_against_the_vacuum_above_eV": {"r²SCAN+rVV10": [-5.015, -4.068], "rev-vdW-DF2": [-5.062, -4.341], "rev-vdW-DF2 with spin–orbit coupling": [-4.937, -4.341], "optB86b-vdW": [-5.013, -4.304], "LDA": [-5.121, -4.432], "HSE06": [-5.163, -3.962]}, "their_places": {"r²SCAN+rVV10": ["K, with 100% and 0% on the layers from the bottom", "M, with 3% and 97% on the layers from the bottom"], "rev-vdW-DF2 with spin–orbit coupling": ["K, with 100% and 0% on the layers from the bottom", "M, with 3% and 97% on the layers from the bottom"], "HSE06": ["K, with 100% and 0% on the layers from the bottom", "M, with 2% and 98% on the layers from the bottom"]}}, "second hollow": {"sites": "AbA CaaC", "energy_over_the_first_hollow_meV_per_cell": {"r²SCAN+rVV10": 7.88, "optB86b-vdW": 9.09, "LDA": 11.89, "HSE06-D3(BJ)": 12.79}, "spacing_A": {"r²SCAN+rVV10": 3.496, "rev-vdW-DF2": 3.385, "optB86b-vdW": 3.397, "LDA": 3.296}, "potential's_step_mV": {"r²SCAN+rVV10": 74.2, "rev-vdW-DF2": 50.2, "optB86b-vdW": 45.6, "LDA": 40.4, "HSE06-D3(BJ)": 62.0}, "upward_force_left_on_the_upper_layer_eV_per_A_per_cell": {"HSE06-D3(BJ)": -0.111}, "electrons_moved_up_1e12_per_cm2": {"r²SCAN+rVV10": [-1.58]}, "shear_mode_of_rigid_layers_per_cm": {"r²SCAN+rVV10": 15.1, "rev-vdW-DF2": 16.1, "optB86b-vdW": 15.9, "LDA": 16.5}, "breathing_mode_of_rigid_layers_per_cm": {"r²SCAN+rVV10": 31.1, "rev-vdW-DF2": 32.6, "optB86b-vdW": 32.2, "LDA": 31.2}, "gap_eV": {"r²SCAN+rVV10": 0.976, "rev-vdW-DF2": 0.763, "rev-vdW-DF2 with spin–orbit coupling": 0.636, "optB86b-vdW": 0.744, "LDA": 0.691, "HSE06": 1.227}, "valence_and_conduction_edges_against_the_vacuum_above_eV": {"r²SCAN+rVV10": [-5.013, -4.037], "rev-vdW-DF2": [-5.064, -4.301], "rev-vdW-DF2 with spin–orbit coupling": [-4.939, -4.303], "optB86b-vdW": [-5.018, -4.274], "LDA": [-5.125, -4.434], "HSE06": [-5.157, -3.93]}, "their_places": {"r²SCAN+rVV10": ["K, with 100% and 0% on the layers from the bottom", "K, with 7% and 93% on the layers from the bottom"], "rev-vdW-DF2 with spin–orbit coupling": ["K, with 100% and 0% on the layers from the bottom", "K, with 3% and 97% on the layers from the bottom"], "HSE06": ["K, with 100% and 0% on the layers from the bottom", "M, with 4% and 96% on the layers from the bottom"]}}, "bridge": {"sites": "midway between the hollows", "energy_over_the_first_hollow_meV_per_cell": {"r²SCAN+rVV10": 16.34, "LDA": 20.4, "HSE06-D3(BJ)": 28.02}, "spacing_A": {"r²SCAN+rVV10": 3.57, "LDA": 3.381}, "potential's_step_mV": {"r²SCAN+rVV10": 69.5, "LDA": 39.7, "HSE06-D3(BJ)": 57.4}, "upward_force_left_on_the_upper_layer_eV_per_A_per_cell": {"HSE06-D3(BJ)": -0.106}}, "eclipsed": {"sites": "AbA AbbA", "energy_over_the_first_hollow_meV_per_cell": {"r²SCAN+rVV10": 65.42, "optB86b-vdW": 69.24, "LDA": 62.33, "HSE06-D3(BJ)": 113.25}, "spacing_A": {"r²SCAN+rVV10": 4.053, "rev-vdW-DF2": 3.941, "optB86b-vdW": 3.941, "LDA": 3.94}, "potential's_step_mV": {"r²SCAN+rVV10": 38.1, "rev-vdW-DF2": 27.0, "optB86b-vdW": 25.7, "LDA": 9.0, "HSE06-D3(BJ)": 35.4}, "upward_force_left_on_the_upper_layer_eV_per_A_per_cell": {"HSE06-D3(BJ)": -0.089}}}, "sliding_between_the_hollows": {"change_in_the_step_from_the_first_to_the_second_mV": {"r²SCAN+rVV10": -3.9, "rev-vdW-DF2": -10.1, "optB86b-vdW": -13.2, "LDA": -15.0, "HSE06-D3(BJ)": 0.5}, "half_the_change_in_polarisation_pC_per_m": {"r²SCAN+rVV10": 0.017, "rev-vdW-DF2": 0.045, "optB86b-vdW": 0.058, "LDA": 0.066, "HSE06-D3(BJ)": 0.002}, "methods_agree_on_that_change's_sign": "too small to tell in some", "methods_agree_on_the_lower_hollow": "yes", "barrier_from_the_lower_hollow_meV_per_cell": {"r²SCAN+rVV10": 16.6, "LDA": 20.85}, "barrier_from_the_lower_hollow_meV_per_A2": {"r²SCAN+rVV10": 1.524, "LDA": 1.979}, "barrier_from_the_higher_hollow_meV_per_cell": {"r²SCAN+rVV10": 8.73, "LDA": 8.96}, "largest_shear_stress_out_of_the_lower_hollow_MPa": {"r²SCAN+rVV10": 343.0, "optB86b-vdW": 384.0, "LDA": 455.0}}, "r²SCAN+rVV10_along_the_long_diagonal": {"shift_from_the_eclipsed_stacking_A": [0.0, 1.024, 2.048, 2.56, 3.072, 3.584, 4.096, 5.12], "energy_meV_per_cell": [65.42, 40.76, 0.0, 8.37, 16.34, 13.44, 7.88, 42.05], "spacing_A": [4.053, 3.788, 3.44, 3.504, 3.57, 3.542, 3.496, 3.802], "potential's_step_mV": [38.1, 55.1, 78.1, 74.5, 69.5, 70.4, 74.2, 52.2]}, "second_code": {"method": "rev-vdW-DF2 in Quantum ESPRESSO, with PseudoDojo's norm-conserving potentials at 90 Ry, on VASP's structures", "bridge's_energy_over_the_first_hollow_meV_per_cell": {"Quantum ESPRESSO": 17.36}, "first_hollow's_step_mV": {"VASP": 60.2, "Quantum ESPRESSO": 47.8}}, "r²SCAN+rVV10_structure_in_the_first_hollow": {"cell_A": [[3.0718, -1.7735, 0.0], [3.0718, 1.7735, 0.0], [0.0, 0.0, 26.0]], "fractional_positions": {"Te": "0.0000 0.0000 0.2738; 0.0000 0.0000 0.4118", "Mo": "0.3333 0.3333 0.3428", "S": "0.3333 0.3333 0.5442; 0.3333 0.3333 0.7249", "Al": "0.6667 0.6667 0.5847; 0.6667 0.6667 0.6843"}}, "run_times": ["rev-vdW-DF2 single point in Quantum ESPRESSO, 3 runs (7 atoms): 315 to 378 s each on 16 vCPUs (Intel Xeon)."]}